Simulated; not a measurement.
{"formula": "LaY2Ru", "space_group": "Pnma", "property": "Bader charges", "method": {"name": "r²SCAN, with Bader's analysis of the density", "program": "our DFT code", "known_error": "In our tests on over 100 crystals, our DFT code's and VASP's mean charges of an element differed by 0.01 e in the median, and by about 0.3 e at most, in perchlorates, where our DFT code's match a calculation with all the electrons."}, "notes": ["A Bader charge is not an oxidation state: in a salt it's usually smaller, and in an alloy it also counts how the atoms share the space.", "Our own script averages the atoms' charges, and gives any maximum of the density on a bond between two like atoms of a non-metal or metalloid to those atoms.", "Electrons between the atoms, as in an electride, count as an atom's unless the density has a maximum there."], "caution": "The crystal's structure or ground state is in some doubt; see the notes after the results.", "values": {"mean_charges_e": {"La": 0.64, "Y": 1.01, "Ru": -2.66}, "mean_basin_volumes_Å3": {"La": 29.1, "Y": 23.7, "Ru": 37.0}}, "structure": {"cell": {"a": 7.242, "b": 9.536, "c": 6.574}, "sites": [["La", "4c", 0.0607, 0.25, 0.1288], ["Y", "8d", 0.1697, 0.067, 0.6719], ["Ru", "4c", 0.3727, 0.25, 0.9679]], "relaxed_in": "r²SCAN", "starting_structure": "a calculated one from the Alexandria database"}, "ground_state": {"method": "r²SCAN", "program": "our DFT code", "energy_above_hull_meV_per_atom": 0, "magnetic_order": "ferromagnetic", "kind_of_order_is_decided_in_this_method": false}, "notes_on_the_results": {"notes": ["The remaining notes are on the crystal's structure and ground state.", "DFT often gives a metal weak moments that the real one lacks, so this one's may not be real."]}, "run_times": {"this_property": ["Our DFT code, r²SCAN single point with Bader charges (16 atoms, 200 k-points, spin-polarised): 81 s on 16 vCPUs (AMD EPYC)."]}}